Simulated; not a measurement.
{"formula": "SrCaCu2Zn2", "space_group": "P-3m1", "property": "plasma frequency and Fermi velocity", "method": {"name": "r²SCAN", "program": "Our DFT code and BoltzTraP2 26.3.1", "known_error": "In our tests on 28 metals, its plasma frequencies missed the measured ones by 13% in the median and were mostly too high, most of all in the magnets Fe and FeSn, at 1.7 and 2.6 times the measured."}, "notes": ["BoltzTraP2 interpolated the bands from 1344 irreducible k-points. The sums over the Fermi surface are at 300 K, without spin–orbit coupling. The plasma frequency is Drude's, unscreened. All electrons are taken to have one mean free path λ, which isn't calculated. Correlations that make electrons heavier are left out."], "structure": {"cell": {"a": 4.311, "c": 8.196}, "sites": [["Sr", "1a", 0, 0, 0], ["Ca", "1b", 0, 0, 0.5], ["Cu", "2d", "1/3", "2/3", 0.2727], ["Zn", "2d", "1/3", "2/3", 0.7281]], "relaxed_in": "r²SCAN", "starting_structure": "a calculated one from the Alexandria database"}, "values": {"plasma_frequency_eV": 5.64, "rms_fermi_velocity_1e5_m_per_s": 7.24, "resistivity_times_mean_free_path_1e-16_ohm_m2": 12.2, "lowest_plasma_frequency_eV": 3.68, "highest_plasma_frequency_eV": 6.4, "resistivity_times_mean_free_path_along_best_axis_1e-16_ohm_m2": 9.61, "resistivity_times_mean_free_path_along_worst_axis_1e-16_ohm_m2": 26.1}, "ground_state": {"method": "r²SCAN", "program": "our DFT code", "energy_above_hull_meV_per_atom": 35, "magnetic_order": "none"}, "repeats": [{"of": "a sum over the Fermi surface", "report": ["Fermi surface at 300 K, on the structure that our DFT code relaxed, by BoltzTraP2 on VASP's bands in r²SCAN without spin–orbit coupling.", "The plasma frequency is 6.35 eV in the ab plane and 3.72 along c, with a root mean square of 5.61. The root-mean-square velocity is 7.26 × 10⁵ m/s. On its own k-mesh and at 300 K, this sum has 0.50 states per eV and atom at the Fermi level.", "With one mean free path for all electrons, the resistivity times that path is 9.79 × 10⁻¹⁶ Ω m² in the ab plane and 26.9 along c, with a harmonic mean of 12.4.", "Each run chooses its own uniform k-mesh, which here has 4,851 points, so part of any difference from another run may be the mesh's."], "run_times": {"this_calculation": ["BoltzTraP2, band interpolation and Boltzmann transport, 3 runs (6 atoms, 5 bands): from 10 s (84 irreducible k-points) to 12 s (192 irreducible k-points) on 4 vCPUs (AMD EPYC), summing to 33 s."]}}], "notes_on_the_results": {"notes": ["The plasma frequency is 6.40 eV in the ab plane and 3.68 along c, with a root mean square of 5.64. On their own k-mesh, these sums have 0.51 states per eV and atom at the Fermi level.", "The resistivity times λ is 9.61 × 10⁻¹⁶ Ω m² in the ab plane and 26.1 along c, with a harmonic mean of 12.2."]}, "run_times": {"this_property": ["Our DFT code, r²SCAN single point with band energies, 2 runs (6 atoms, 405 k-points): 16 s (bands at 84 k-points) and 16 s (bands at 192 k-points) on 4 vCPUs (AMD EPYC).", "Our DFT code, r²SCAN single point with band energies, 5 runs (6 atoms, 405 k-points): from 9 s (bands at 473 k-points) to 22 s (bands at 1,344 k-points) on 16 vCPUs (AMD EPYC), summing to 61 s.", "BoltzTraP2, band interpolation and Boltzmann transport, 4 runs (6 atoms, 5 bands): from 9 s (84 irreducible k-points) to 14 s (1,344 irreducible k-points) on 4 vCPUs (AMD EPYC), summing to 43 s.", "Together these used 21 vCPU-minutes."]}}